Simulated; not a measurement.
{"formula": "PtCuSb", "space_group": "Cmce", "property": "Bader charges", "method": {"name": "r²SCAN, with Bader's analysis of the density", "program": "our DFT code", "known_error": "In our tests on over 100 crystals, our DFT code's and VASP's mean charges of an element differed by 0.01 e in the median, and by about 0.3 e at most, in perchlorates, where our DFT code's match a calculation with all the electrons."}, "notes": ["A Bader charge is not an oxidation state: in a salt it's usually smaller, and in an alloy it also counts how the atoms share the space.", "Our own script averages the atoms' charges, and gives any maximum of the density on a bond between two like atoms of a non-metal or metalloid to those atoms.", "Electrons between the atoms, as in an electride, count as an atom's unless the density has a maximum there.", "The values leave out spin–orbit coupling."], "structure": {"cell": {"a": 5.395, "b": 12.031, "c": 6.507}, "sites": [["Pt", "8f", 0, 0.1179, 0.0641], ["Cu", "8e", 0.25, 0.4594, 0.25], ["Sb", "8f", 0, 0.1647, 0.4696]], "relaxed_in": "r²SCAN", "starting_structure": "a calculated one from the Alexandria database"}, "values": {"mean_charges_e": {"Pt": -0.8, "Cu": 0.21, "Sb": 0.59}, "mean_basin_volumes_Å3": {"Pt": 20.3, "Cu": 12.2, "Sb": 20.3}}, "ground_state": {"method": "r²SCAN", "program": "our DFT code", "energy_above_hull_meV_per_atom": 102, "magnetic_order": "none"}, "run_times": {"this_property": ["Our DFT code, r²SCAN single point with Bader charges (12 atoms, 384 k-points): 78 s on 4 vCPUs (Intel Xeon)."]}}